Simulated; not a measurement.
{"formula": "CsKSeO3", "space_group": "P-3m1", "property": "Bader charges", "method": {"name": "r²SCAN, with Bader's analysis of the density", "program": "our DFT code", "known_error": "In our tests on over 100 crystals, our DFT code's and VASP's mean charges of an element differed by 0.01 e in the median, and by about 0.3 e at most, in perchlorates, where our DFT code's match a calculation with all the electrons."}, "notes": ["A Bader charge is not an oxidation state: in a salt it's usually smaller, and in an alloy it also counts how the atoms share the space.", "Our own script averages the atoms' charges, and gives any maximum of the density on a bond between two like atoms of a non-metal or metalloid to those atoms.", "The remaining notes are on the crystal's structure and ground state.", "The gap in r²SCAN is typically 20 to 30% too narrow, by our tests."], "structure": {"cell": {"a": 6.283, "c": 7.406}, "sites": [["Cs", "2d", "1/3", "2/3", 0.1548], ["K", "1a", 0, 0, 0], ["K", "1b", 0, 0, 0.5], ["Se", "2d", "1/3", "2/3", 0.6659], ["O", "6i", 0.1914, 0.8086, 0.762]], "relaxed_in": "r²SCAN", "starting_structure": "a calculated one, made by putting other elements into a structure from the Materials Project or the Crystallography Open Database and relaxing it with the learned potential PET-OMat"}, "values": {"mean_charges_e": {"Cs": 0.86, "K": 0.87, "Se": 1.92, "O": -1.22}, "mean_basin_volumes_Å3": {"Cs": 34.1, "K": 19.9, "Se": 19.3, "O": 17.8}}, "ground_state": {"method": "r²SCAN", "program": "our DFT code", "energy_above_hull_meV_per_atom": 0, "magnetic_order": "none"}, "run_times": {"this_property": ["Our DFT code, r²SCAN single point with Bader charges (12 atoms, 144 k-points): 19 s on 4 vCPUs (Intel Xeon)."]}}